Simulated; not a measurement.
{"material": "amorphous Ba₀.₆Ti₀.₄O₁.₄ on GaN", "family": "amorphous insulators on GaN and silicon carbide", "design": {"channel": "GaN", "host": "Ba", "guest": "Ti", "share": 0.4, "nitrogen": 0}, "what": "one periodic stack of amorphous Ba₀.₆Ti₀.₄O₁.₄ and GaN(0001), with two interfaces", "formula": "Ba25Ga120Ti17H18N120O68", "method": "Quenched from the melt with the learned potential PET-MAD, and partly relaxed in r²SCAN with the channel's inner planes held. The barriers use this stack's line-up, HSE06 edges for the channel, and dielectric-dependent PBE0 edges for the vibrating glass. The channel is two mirrored halves, whose backs are capped with hydrogen and face each other across a gap.", "check_against_measurements": {"summary": "Barriers for holes were compared with 18 photoemission values from three groups, mostly of simple oxides on GaN. A change of insulator within one group's values was 0.63 eV off, against 1.03 eV for predicting no change, but among the metal oxides alone it was hardly better than predicting no change. Barriers for electrons failed the same check (1.6 eV off, no better than no change), and oxynitrides, the interface's own dipole and the other properties are unchecked.", "properties": {"barrier for holes": {"bar": "missed, with an error in a change of 0.63 eV, where 0.5 was allowed and predicting no change gives 1.03", "least_change_taken_as_resolved": "0.65 eV"}}, "failed": {"barrier for electrons": "an error in a change of 1.63 eV, against a bar of 0.50 and 1.60 for predicting no change"}}, "known_limit": "Against 12 measured cases on GaN and SiC, ten of this method's conduction edges were within about 0.8 eV, as often high as low. MgO's was about 3 eV too low, and that of an oxide of Al and Ti 1.5 eV too high. So a change in the barrier for electrons between insulators was no better than predicting none.", "caveats": ["By our own rule, a cell is partly crystallised if its cations' strongest Bragg peak is over half a perfect crystal's. Glassy ones have 0.15 to 0.4 of it, and some lie between.", "The hybrid's gaps of these glasses can miss those of real films by about 2 eV either way. Silica's is 9.9 eV against a measured 8.9 (Afanas'ev and Stesmans, 2000), and MgO's barriers on GaN are 2.3 eV for holes and 0.1 for electrons, against a measured 1.2 and 2.8 (Supardan and colleagues, 2019)."], "quench_ps": 13.8, "partly_crystallised": false, "strongest_bragg_peak_of_the_cations": 0.198, "barriers_ev": {"electrons": 1.848, "holes": 0.63}, "r2scan_gap_at_one_k_point_ev": 1.938, "largest_force_left_ev_angstrom": 0.149, "structure_from_learned_potential": {"lattice_angstrom": [[9.567, 5.524, 0.0], [-9.567, 5.524, 0.0], [0.0, 0.0, 50.863]], "sites_fractional": [["Ga", 0.9947, 0.502, 0.5531], ["Ga", 0.1659, 0.8303, 0.5532], ["Ga", 0.9965, 0.003, 0.5529], ["Ga", 0.1685, 0.34, 0.5538], ["Ga", 0.3444, 0.6725, 0.5564], ["Ga", 0.3268, 0.161, 0.5429], ["Ga", 0.5137, 0.4957, 0.5512], ["Ga", 0.6675, 0.8319, 0.5556], ["Ga", 0.503, 0.0139, 0.5549], ["Ga", 0.6604, 0.3509, 0.5502], ["Ga", 0.8302, 0.6665, 0.5412], ["Ga", 0.8317, 0.1717, 0.5514], ["N", 0.1706, 0.6654, 0.5408], ["N", 0.3306, 0.9959, 0.5386], ["N", 0.1623, 0.1683, 0.5394], ["N", 0.3425, 0.5014, 0.5418], ["N", 0.5057, 0.8441, 0.5416], ["N", 0.4897, 0.3261, 0.5354], ["N", 0.6637, 0.6687, 0.5374], ["N", 0.8302, 0.0008, 0.5399], ["N", 0.6683, 0.1811, 0.5401], ["N", 0.8318, 0.5013, 0.5361], ["N", 0.9992, 0.8374, 0.5392], ["N", 0.0022, 0.338, 0.5396], ["Ga", 0.1679, 0.6658, 0.5021], ["Ga", 0.334, 0.9968, 0.5], ["Ga", 0.1636, 0.1676, 0.5], ["Ga", 0.3341, 0.5008, 0.5021], ["Ga", 0.5006, 0.8346, 0.5026], ["Ga", 0.5006, 0.3342, 0.4981], ["Ga", 0.6633, 0.6677, 0.4992], ["Ga", 0.8316, 0.9991, 0.5014], ["Ga", 0.6664, 0.1677, 0.5013], ["Ga", 0.834, 0.4976, 0.4986], ["Ga", 0.0035, 0.837, 0.4999], ["Ga", 0.0002, 0.3341, 0.5012], ["N", 0.0, 0.5, 0.488], ["N", 0.1667, 0.8333, 0.488], ["N", 0.0, 0.0, 0.488], ["N", 0.1667, 0.3333, 0.488], ["N", 0.3333, 0.6667, 0.488], ["N", 0.3333, 0.1667, 0.488], ["N", 0.5, 0.5, 0.488], ["N", 0.6667, 0.8333, 0.488], ["N", 0.5, 0.0, 0.488], ["N", 0.6667, 0.3333, 0.488], ["N", 0.8333, 0.6667, 0.488], ["N", 0.8333, 0.1667, 0.488], ["Ga", 0.0, 0.5, 0.4495], ["Ga", 0.1667, 0.8333, 0.4495], ["Ga", 0.0, 0.0, 0.4495], ["Ga", 0.1667, 0.3333, 0.4495], ["Ga", 0.3333, 0.6667, 0.4495], ["Ga", 0.3333, 0.1667, 0.4495], ["Ga", 0.5, 0.5, 0.4495], ["Ga", 0.6667, 0.8333, 0.4495], ["Ga", 0.5, 0.0, 0.4495], ["Ga", 0.6667, 0.3333, 0.4495], ["Ga", 0.8333, 0.6667, 0.4495], ["Ga", 0.8333, 0.1667, 0.4495], ["N", 0.1667, 0.6667, 0.4369], ["N", 0.3333, 1.0, 0.4369], ["N", 0.1667, 0.1667, 0.4369], ["N", 0.3333, 0.5, 0.4369], ["N", 0.5, 0.8333, 0.4369], ["N", 0.5, 0.3333, 0.4369], ["N", 0.6667, 0.6667, 0.4369], ["N", 0.8333, 1.0, 0.4369], ["N", 0.6667, 0.1667, 0.4369], ["N", 0.8333, 0.5, 0.4369], ["N", 0.0, 0.8333, 0.4369], ["N", 1.0, 0.3333, 0.4369], ["Ga", 0.1667, 0.6667, 0.3984], ["Ga", 0.3333, 1.0, 0.3984], ["Ga", 0.1667, 0.1667, 0.3984], ["Ga", 0.3333, 0.5, 0.3984], ["Ga", 0.5, 0.8333, 0.3984], ["Ga", 0.5, 0.3333, 0.3984], ["Ga", 0.6667, 0.6667, 0.3984], ["Ga", 0.8333, 1.0, 0.3984], ["Ga", 0.6667, 0.1667, 0.3984], ["Ga", 0.8333, 0.5, 0.3984], ["Ga", 0.0, 0.8333, 0.3984], ["Ga", 1.0, 0.3333, 0.3984], ["N", 0.0, 0.5, 0.3859], ["N", 0.1667, 0.8333, 0.3859], ["N", 0.0, 0.0, 0.3859], ["N", 0.1667, 0.3333, 0.3859], ["N", 0.3333, 0.6667, 0.3859], ["N", 0.3333, 0.1667, 0.3859], ["N", 0.5, 0.5, 0.3859], ["N", 0.6667, 0.8333, 0.3859], ["N", 0.5, 0.0, 0.3859], ["N", 0.6667, 0.3333, 0.3859], ["N", 0.8333, 0.6667, 0.3859], ["N", 0.8333, 0.1667, 0.3859], ["Ga", 0.0, 0.5, 0.3474], ["Ga", 0.1667, 0.8333, 0.3474], ["Ga", 0.0, 0.0, 0.3474], ["Ga", 0.1667, 0.3333, 0.3474], ["Ga", 0.3333, 0.6667, 0.3474], ["Ga", 0.3333, 0.1667, 0.3474], ["Ga", 0.5, 0.5, 0.3474], ["Ga", 0.6667, 0.8333, 0.3474], ["Ga", 0.5, 0.0, 0.3474], ["Ga", 0.6667, 0.3333, 0.3474], ["Ga", 0.8333, 0.6667, 0.3474], ["Ga", 0.8333, 0.1667, 0.3474], ["N", 0.1667, 0.6667, 0.3348], ["N", 0.3333, 1.0, 0.3348], ["N", 0.1667, 0.1667, 0.3348], ["N", 0.3333, 0.5, 0.3348], ["N", 0.5, 0.8333, 0.3348], ["N", 0.5, 0.3333, 0.3348], ["N", 0.6667, 0.6667, 0.3348], ["N", 0.8333, 1.0, 0.3348], ["N", 0.6667, 0.1667, 0.3348], ["N", 0.8333, 0.5, 0.3348], ["N", 0.0, 0.8333, 0.3348], ["N", 1.0, 0.3333, 0.3348], ["H", 0.3333, 1.0, 0.3147], ["H", 0.1667, 0.1667, 0.3147], ["H", 0.3333, 0.5, 0.3147], ["H", 0.5, 0.8333, 0.3147], ["H", 0.6667, 0.6667, 0.3147], ["H", 0.6667, 0.1667, 0.3147], ["H", 0.8333, 0.5, 0.3147], ["H", 0.0, 0.8333, 0.3147], ["H", 1.0, 0.3333, 0.3147], ["Ga", 0.9995, 0.5025, 0.0017], ["Ga", 0.1688, 0.8375, 0.9992], ["Ga", 0.998, 0.0006, 0.001], ["Ga", 0.1672, 0.3324, 0.0016], ["Ga", 0.3293, 0.6631, 0.9957], ["Ga", 0.3344, 0.1683, 0.0009], ["Ga", 0.5035, 0.5026, 0.9992], ["Ga", 0.6616, 0.8304, 0.0088], ["Ga", 0.5034, 0.9992, 0.9969], ["Ga", 0.6676, 0.3344, 0.0], ["Ga", 0.8367, 0.6692, 0.0001], ["Ga", 0.8301, 0.1685, 0.9996], ["N", 0.1687, 0.6709, 0.0118], ["N", 0.3378, 0.0011, 0.0119], ["N", 0.1655, 0.1653, 0.0135], ["N", 0.336, 0.5015, 0.0118], ["N", 0.4937, 0.829, 0.0125], ["N", 0.5005, 0.3351, 0.0125], ["N", 0.669, 0.667, 0.0137], ["N", 0.8303, 0.0008, 0.0126], ["N", 0.6656, 0.1676, 0.0123], ["N", 0.8322, 0.5013, 0.0133], ["N", 0.001, 0.835, 0.0128], ["N", 0.9983, 0.3323, 0.0133], ["Ga", 0.1678, 0.6678, 0.0504], ["Ga", 0.3342, 0.9999, 0.0504], ["Ga", 0.1672, 0.1669, 0.0515], ["Ga", 0.3343, 0.5013, 0.0503], ["Ga", 0.4955, 0.8327, 0.0513], ["Ga", 0.5002, 0.3335, 0.0509], ["Ga", 0.667, 0.6641, 0.0522], ["Ga", 0.8353, 0.0026, 0.052], ["Ga", 0.6661, 0.1666, 0.0506], ["Ga", 0.8331, 0.4997, 0.0512], ["Ga", 0.0007, 0.8331, 0.051], ["Ga", 0.9998, 0.3332, 0.0513], ["N", 0.0, 0.5, 0.0636], ["N", 0.1667, 0.8333, 0.0636], ["N", 0.0, 0.0, 0.0636], ["N", 0.1667, 0.3333, 0.0636], ["N", 0.3333, 0.6667, 0.0636], ["N", 0.3333, 0.1667, 0.0636], ["N", 0.5, 0.5, 0.0636], ["N", 0.6667, 0.8333, 0.0636], ["N", 0.5, 0.0, 0.0636], ["N", 0.6667, 0.3333, 0.0636], ["N", 0.8333, 0.6667, 0.0636], ["N", 0.8333, 0.1667, 0.0636], ["Ga", 0.0, 0.5, 0.1021], ["Ga", 0.1667, 0.8333, 0.1021], ["Ga", 0.0, 0.0, 0.1021], ["Ga", 0.1667, 0.3333, 0.1021], ["Ga", 0.3333, 0.6667, 0.1021], ["Ga", 0.3333, 0.1667, 0.1021], ["Ga", 0.5, 0.5, 0.1021], ["Ga", 0.6667, 0.8333, 0.1021], ["Ga", 0.5, 0.0, 0.1021], ["Ga", 0.6667, 0.3333, 0.1021], ["Ga", 0.8333, 0.6667, 0.1021], ["Ga", 0.8333, 0.1667, 0.1021], ["N", 0.1667, 0.6667, 0.1147], ["N", 0.3333, 1.0, 0.1147], ["N", 0.1667, 0.1667, 0.1147], ["N", 0.3333, 0.5, 0.1147], ["N", 0.5, 0.8333, 0.1147], ["N", 0.5, 0.3333, 0.1147], ["N", 0.6667, 0.6667, 0.1147], ["N", 0.8333, 1.0, 0.1147], ["N", 0.6667, 0.1667, 0.1147], ["N", 0.8333, 0.5, 0.1147], ["N", 0.0, 0.8333, 0.1147], ["N", 1.0, 0.3333, 0.1147], ["Ga", 0.1667, 0.6667, 0.1532], ["Ga", 0.3333, 1.0, 0.1532], ["Ga", 0.1667, 0.1667, 0.1532], ["Ga", 0.3333, 0.5, 0.1532], ["Ga", 0.5, 0.8333, 0.1532], ["Ga", 0.5, 0.3333, 0.1532], ["Ga", 0.6667, 0.6667, 0.1532], ["Ga", 0.8333, 1.0, 0.1532], ["Ga", 0.6667, 0.1667, 0.1532], ["Ga", 0.8333, 0.5, 0.1532], ["Ga", 0.0, 0.8333, 0.1532], ["Ga", 1.0, 0.3333, 0.1532], ["N", 0.0, 0.5, 0.1658], ["N", 0.1667, 0.8333, 0.1658], ["N", 0.0, 0.0, 0.1658], ["N", 0.1667, 0.3333, 0.1658], ["N", 0.3333, 0.6667, 0.1658], ["N", 0.3333, 0.1667, 0.1658], ["N", 0.5, 0.5, 0.1658], ["N", 0.6667, 0.8333, 0.1658], ["N", 0.5, 0.0, 0.1658], ["N", 0.6667, 0.3333, 0.1658], ["N", 0.8333, 0.6667, 0.1658], ["N", 0.8333, 0.1667, 0.1658], ["Ga", 0.0, 0.5, 0.2042], ["Ga", 0.1667, 0.8333, 0.2042], ["Ga", 0.0, 0.0, 0.2042], ["Ga", 0.1667, 0.3333, 0.2042], ["Ga", 0.3333, 0.6667, 0.2042], ["Ga", 0.3333, 0.1667, 0.2042], ["Ga", 0.5, 0.5, 0.2042], ["Ga", 0.6667, 0.8333, 0.2042], ["Ga", 0.5, 0.0, 0.2042], ["Ga", 0.6667, 0.3333, 0.2042], ["Ga", 0.8333, 0.6667, 0.2042], ["Ga", 0.8333, 0.1667, 0.2042], ["N", 0.1667, 0.6667, 0.2168], ["N", 0.3333, 1.0, 0.2168], ["N", 0.1667, 0.1667, 0.2168], ["N", 0.3333, 0.5, 0.2168], ["N", 0.5, 0.8333, 0.2168], ["N", 0.5, 0.3333, 0.2168], ["N", 0.6667, 0.6667, 0.2168], ["N", 0.8333, 1.0, 0.2168], ["N", 0.6667, 0.1667, 0.2168], ["N", 0.8333, 0.5, 0.2168], ["N", 0.0, 0.8333, 0.2168], ["N", 1.0, 0.3333, 0.2168], ["H", 0.3333, 1.0, 0.2369], ["H", 0.1667, 0.1667, 0.2369], ["H", 0.3333, 0.5, 0.2369], ["H", 0.5, 0.8333, 0.2369], ["H", 0.6667, 0.6667, 0.2369], ["H", 0.6667, 0.1667, 0.2369], ["H", 0.8333, 0.5, 0.2369], ["H", 0.0, 0.8333, 0.2369], ["H", 1.0, 0.3333, 0.2369], ["O", 0.912, 0.0181, 0.8986], ["O", 0.9428, 0.3556, 0.7287], ["Ba", 0.7254, 0.3154, 0.6118], ["O", 0.6233, 0.27, 0.7721], ["Ti", 0.2863, 0.2423, 0.6931], ["O", 0.7266, 0.4605, 0.6856], ["O", 0.8151, 0.5387, 0.9163], ["O", 0.7031, 0.5244, 0.8026], ["O", 0.5247, 0.7336, 0.7385], ["O", 0.4061, 0.6845, 0.8963], ["Ti", 0.3895, 0.7757, 0.7348], ["Ba", 0.2503, 0.8935, 0.682], ["O", 0.4799, 0.6818, 0.6606], ["O", 0.0929, 0.9658, 0.8592], ["Ba", 0.7386, 0.1342, 0.751], ["Ti", 0.0833, 0.0741, 0.8875], ["O", 0.6593, 0.28, 0.8814], ["Ti", 0.3229, 0.5813, 0.6785], ["O", 0.682, 0.7889, 0.5895], ["Ba", 0.0521, 0.136, 0.8179], ["O", 0.6603, 0.1986, 0.662], ["O", 0.0845, 0.9143, 0.752], ["Ba", 0.6478, 0.6381, 0.7034], ["O", 0.8034, 0.8851, 0.8217], ["O", 0.1783, 0.5014, 0.6581], ["O", 0.6174, 0.4532, 0.5779], ["Ba", 0.9218, 0.3399, 0.6765], ["O", 0.1693, 0.1683, 0.7224], ["O", 0.1839, 0.0511, 0.9156], ["Ba", 0.4158, 0.5083, 0.8605], ["O", 0.983, 0.7072, 0.6941], ["Ba", 0.1768, 0.4096, 0.7423], ["Ti", 0.23, 0.9109, 0.8546], ["O", 0.905, 0.5112, 0.6436], ["Ba", 0.9333, 0.9586, 0.6662], ["O", 0.994, 0.0002, 0.9646], ["O", 0.2877, 0.6842, 0.7041], ["Ti", 0.6765, 0.4422, 0.8923], ["Ba", 0.7167, 0.9245, 0.941], ["O", 0.2543, 0.6888, 0.7594], ["Ti", 0.6908, 0.5059, 0.9472], ["O", 0.3362, 0.4321, 0.695], ["Ba", 0.1548, 0.6418, 0.6177], ["O", 0.8097, 0.14, 0.8345], ["O", 0.8241, 0.6597, 0.9643], ["Ba", 0.5056, 0.5493, 0.6201], ["O", 0.4538, 0.4011, 0.7673], ["O", 0.4529, 0.9615, 0.7337], ["O", 0.1478, 0.8429, 0.5878], ["Ba", 0.5742, 0.2545, 0.8301], ["O", 0.3672, 0.3133, 0.824], ["O", 0.4358, 0.2187, 0.7002], ["O", 0.3261, 0.8991, 0.8849], ["Ti", 0.6915, 0.9602, 0.8265], ["Ba", 0.1422, 0.6726, 0.9293], ["Ba", 0.9899, 0.623, 0.7379], ["O", 0.1305, 0.7427, 0.841], ["O", 0.0428, 0.3861, 0.9195], ["Ba", 0.2919, 0.0524, 0.617], ["O", 0.3201, 0.6529, 0.9605], ["O", 0.758, 0.6882, 0.6531], ["O", 0.3438, 0.8899, 0.6406], ["Ti", 0.1529, 0.0186, 0.9507], ["O", 0.5384, 0.8602, 0.8499], ["O", 0.8328, 0.1637, 0.5879], ["Ba", 0.8617, 0.2137, 0.8839], ["O", 0.5132, 0.3329, 0.6439], ["Ti", 0.0064, 0.0093, 0.739], ["O", 0.5444, 0.4123, 0.9169], ["Ba", 0.338, 0.7662, 0.8072], ["O", 0.7408, 0.5757, 0.7476], ["O", 0.9967, 0.489, 0.9658], ["O", 0.1464, 0.2442, 0.8745], ["Ti", 0.8934, 0.6431, 0.6626], ["Ba", 0.8681, 0.7073, 0.8388], ["Ti", 0.9857, 0.1695, 0.6033], ["O", 0.1463, 0.3205, 0.59], ["O", 0.5373, 0.995, 0.9627], ["Ba", 0.8914, 0.7436, 0.6025], ["O", 0.0341, 0.8072, 0.6452], ["Ba", 0.5553, 0.9089, 0.6205], ["O", 0.1641, 0.8669, 0.9626], ["Ti", 0.5851, 0.3003, 0.6728], ["O", 0.3554, 0.0066, 0.83], ["O", 0.0023, 0.0205, 0.5898], ["Ti", 0.6403, 0.4425, 0.7714], ["Ti", 0.4718, 0.8576, 0.8836], ["O", 0.9381, 0.5029, 0.5861], ["O", 0.6095, 0.9877, 0.9033], ["O", 0.2002, 0.1285, 0.6671], ["Ba", 0.7008, 0.7735, 0.7748], ["O", 0.6565, 0.5287, 0.8639], ["O", 0.3702, 0.6747, 0.5915], ["Ti", 0.0007, 0.3378, 0.9526], ["O", 0.8439, 0.174, 0.9629], ["O", 0.4409, 0.5966, 0.8118], ["Ba", 0.3422, 0.47, 0.9323], ["O", 0.9357, 0.0622, 0.7658], ["Ti", 0.3701, 0.4238, 0.798], ["Ba", 0.4927, 0.1278, 0.9281], ["O", 0.1897, 0.3579, 0.7907], ["O", 0.3114, 0.1604, 0.9647], ["O", 0.6669, 0.3512, 0.9636], ["O", 0.505, 0.0665, 0.5889], ["O", 0.1491, 0.3264, 0.9656], ["O", 0.8643, 0.915, 0.7164], ["Ba", 0.3599, 0.1136, 0.7519], ["O", 0.5438, 0.5267, 0.9638], ["O", 0.9474, 0.1573, 0.6373], ["O", 0.6107, 0.9428, 0.7951]]}, "structure_after_r2scan": {"lattice_angstrom": [[9.567, 5.524, 0.0], [-9.567, 5.524, 0.0], [0.0, 0.0, 50.863]], "sites_fractional": [["Ga", 0.9945, 0.4991, 0.5528], ["Ga", 0.1655, 0.8274, 0.5535], ["Ga", 0.9966, 0.0006, 0.5531], ["Ga", 0.1681, 0.3378, 0.5538], ["Ga", 0.3439, 0.67, 0.556], ["Ga", 0.3279, 0.1602, 0.5436], ["Ga", 0.5137, 0.4948, 0.5514], ["Ga", 0.6682, 0.8294, 0.5558], ["Ga", 0.5025, 0.0103, 0.555], ["Ga", 0.662, 0.3501, 0.5504], ["Ga", 0.8297, 0.665, 0.5421], ["Ga", 0.8325, 0.1689, 0.5513], ["N", 0.1705, 0.6633, 0.5405], ["N", 0.3303, 0.9943, 0.5388], ["N", 0.1628, 0.1666, 0.5394], ["N", 0.342, 0.4993, 0.5415], ["N", 0.5063, 0.8419, 0.5415], ["N", 0.4908, 0.3252, 0.5356], ["N", 0.6635, 0.6669, 0.5373], ["N", 0.8309, 0.9987, 0.5397], ["N", 0.6684, 0.1792, 0.5403], ["N", 0.8321, 0.5007, 0.5361], ["N", 0.9994, 0.8354, 0.5393], ["N", 0.0022, 0.3355, 0.5393], ["Ga", 0.168, 0.6656, 0.5021], ["Ga", 0.3338, 0.9967, 0.5003], ["Ga", 0.1639, 0.1675, 0.5003], ["Ga", 0.3342, 0.5005, 0.5022], ["Ga", 0.501, 0.8345, 0.5027], ["Ga", 0.5004, 0.334, 0.4984], ["Ga", 0.6637, 0.6677, 0.4994], ["Ga", 0.8317, 0.9988, 0.5016], ["Ga", 0.6665, 0.1677, 0.5016], ["Ga", 0.834, 0.4979, 0.4987], ["Ga", 0.0031, 0.8366, 0.5003], ["Ga", 0.0003, 0.3338, 0.5013], ["N", 0.0, 0.5, 0.488], ["N", 0.1667, 0.8333, 0.488], ["N", 0.0, 0.0, 0.488], ["N", 0.1667, 0.3333, 0.488], ["N", 0.3333, 0.6667, 0.488], ["N", 0.3333, 0.1667, 0.488], ["N", 0.5, 0.5, 0.488], ["N", 0.6667, 0.8333, 0.488], ["N", 0.5, 0.0, 0.488], ["N", 0.6667, 0.3333, 0.488], ["N", 0.8333, 0.6667, 0.488], ["N", 0.8333, 0.1667, 0.488], ["Ga", 0.0, 0.5, 0.4495], ["Ga", 0.1667, 0.8333, 0.4495], ["Ga", 0.0, 0.0, 0.4495], ["Ga", 0.1667, 0.3333, 0.4495], ["Ga", 0.3333, 0.6667, 0.4495], ["Ga", 0.3333, 0.1667, 0.4495], ["Ga", 0.5, 0.5, 0.4495], ["Ga", 0.6667, 0.8333, 0.4495], ["Ga", 0.5, 0.0, 0.4495], ["Ga", 0.6667, 0.3333, 0.4495], ["Ga", 0.8333, 0.6667, 0.4495], ["Ga", 0.8333, 0.1667, 0.4495], ["N", 0.1667, 0.6667, 0.4369], ["N", 0.3333, 1.0, 0.4369], ["N", 0.1667, 0.1667, 0.4369], ["N", 0.3333, 0.5, 0.4369], ["N", 0.5, 0.8333, 0.4369], ["N", 0.5, 0.3333, 0.4369], ["N", 0.6667, 0.6667, 0.4369], ["N", 0.8333, 1.0, 0.4369], ["N", 0.6667, 0.1667, 0.4369], ["N", 0.8333, 0.5, 0.4369], ["N", 0.0, 0.8333, 0.4369], ["N", 1.0, 0.3333, 0.4369], ["Ga", 0.1667, 0.6667, 0.3984], ["Ga", 0.3333, 1.0, 0.3984], ["Ga", 0.1667, 0.1667, 0.3984], ["Ga", 0.3333, 0.5, 0.3984], ["Ga", 0.5, 0.8333, 0.3984], ["Ga", 0.5, 0.3333, 0.3984], ["Ga", 0.6667, 0.6667, 0.3984], ["Ga", 0.8333, 1.0, 0.3984], ["Ga", 0.6667, 0.1667, 0.3984], ["Ga", 0.8333, 0.5, 0.3984], ["Ga", 0.0, 0.8333, 0.3984], ["Ga", 1.0, 0.3333, 0.3984], ["N", 0.0, 0.5, 0.3859], ["N", 0.1667, 0.8333, 0.3859], ["N", 0.0, 0.0, 0.3859], ["N", 0.1667, 0.3333, 0.3859], ["N", 0.3333, 0.6667, 0.3859], ["N", 0.3333, 0.1667, 0.3859], ["N", 0.5, 0.5, 0.3859], ["N", 0.6667, 0.8333, 0.3859], ["N", 0.5, 0.0, 0.3859], ["N", 0.6667, 0.3333, 0.3859], ["N", 0.8333, 0.6667, 0.3859], ["N", 0.8333, 0.1667, 0.3859], ["Ga", 0.0, 0.5, 0.3474], ["Ga", 0.1667, 0.8333, 0.3474], ["Ga", 0.0, 0.0, 0.3474], ["Ga", 0.1667, 0.3333, 0.3474], ["Ga", 0.3333, 0.6667, 0.3474], ["Ga", 0.3333, 0.1667, 0.3474], ["Ga", 0.5, 0.5, 0.3474], ["Ga", 0.6667, 0.8333, 0.3474], ["Ga", 0.5, 0.0, 0.3474], ["Ga", 0.6667, 0.3333, 0.3474], ["Ga", 0.8333, 0.6667, 0.3474], ["Ga", 0.8333, 0.1667, 0.3474], ["N", 0.1667, 0.6667, 0.3348], ["N", 0.3333, 1.0, 0.3348], ["N", 0.1667, 0.1667, 0.3348], ["N", 0.3333, 0.5, 0.3348], ["N", 0.5, 0.8333, 0.3348], ["N", 0.5, 0.3333, 0.3348], ["N", 0.6667, 0.6667, 0.3348], ["N", 0.8333, 1.0, 0.3348], ["N", 0.6667, 0.1667, 0.3348], ["N", 0.8333, 0.5, 0.3348], ["N", 0.0, 0.8333, 0.3348], ["N", 1.0, 0.3333, 0.3348], ["H", 0.3333, 1.0, 0.3147], ["H", 0.1667, 0.1667, 0.3147], ["H", 0.3333, 0.5, 0.3147], ["H", 0.5, 0.8333, 0.3147], ["H", 0.6667, 0.6667, 0.3147], ["H", 0.6667, 0.1667, 0.3147], ["H", 0.8333, 0.5, 0.3147], ["H", 0.0, 0.8333, 0.3147], ["H", 1.0, 0.3333, 0.3147], ["Ga", 0.9995, 0.5004, 0.0014], ["Ga", 0.1683, 0.8353, 0.9997], ["Ga", 0.9983, 0.9995, 0.001], ["Ga", 0.1676, 0.3316, 0.0013], ["Ga", 0.33, 0.6618, 0.9952], ["Ga", 0.3338, 0.1665, 0.0003], ["Ga", 0.5029, 0.5007, 0.9989], ["Ga", 0.6619, 0.8295, 0.0091], ["Ga", 0.5026, 0.9981, 0.9971], ["Ga", 0.6673, 0.3335, 1.0], ["Ga", 0.8364, 0.6686, 0.0], ["Ga", 0.8299, 0.1666, 0.9991], ["N", 0.1687, 0.6686, 0.0117], ["N", 0.3372, 0.0002, 0.012], ["N", 0.166, 0.1645, 0.0134], ["N", 0.3361, 0.5004, 0.0117], ["N", 0.4937, 0.828, 0.0125], ["N", 0.4998, 0.3333, 0.0124], ["N", 0.6683, 0.6654, 0.0136], ["N", 0.8309, 0.0001, 0.0127], ["N", 0.6664, 0.1669, 0.0122], ["N", 0.8326, 0.5006, 0.013], ["N", 0.0008, 0.8339, 0.013], ["N", 0.9984, 0.3306, 0.0131], ["Ga", 0.1677, 0.6674, 0.0502], ["Ga", 0.3341, 0.0001, 0.0503], ["Ga", 0.1674, 0.167, 0.0513], ["Ga", 0.3342, 0.5011, 0.0501], ["Ga", 0.4951, 0.8325, 0.0512], ["Ga", 0.4998, 0.3332, 0.0507], ["Ga", 0.6668, 0.6637, 0.052], ["Ga", 0.8355, 0.0029, 0.0518], ["Ga", 0.6663, 0.1667, 0.0504], ["Ga", 0.8332, 0.4996, 0.051], ["Ga", 0.0005, 0.833, 0.051], ["Ga", 0.9998, 0.333, 0.0511], ["N", 0.0, 0.5, 0.0636], ["N", 0.1667, 0.8333, 0.0636], ["N", 0.0, 0.0, 0.0636], ["N", 0.1667, 0.3333, 0.0636], ["N", 0.3333, 0.6667, 0.0636], ["N", 0.3333, 0.1667, 0.0636], ["N", 0.5, 0.5, 0.0636], ["N", 0.6667, 0.8333, 0.0636], ["N", 0.5, 0.0, 0.0636], ["N", 0.6667, 0.3333, 0.0636], ["N", 0.8333, 0.6667, 0.0636], ["N", 0.8333, 0.1667, 0.0636], ["Ga", 0.0, 0.5, 0.1021], ["Ga", 0.1667, 0.8333, 0.1021], ["Ga", 0.0, 0.0, 0.1021], ["Ga", 0.1667, 0.3333, 0.1021], ["Ga", 0.3333, 0.6667, 0.1021], ["Ga", 0.3333, 0.1667, 0.1021], ["Ga", 0.5, 0.5, 0.1021], ["Ga", 0.6667, 0.8333, 0.1021], ["Ga", 0.5, 0.0, 0.1021], ["Ga", 0.6667, 0.3333, 0.1021], ["Ga", 0.8333, 0.6667, 0.1021], ["Ga", 0.8333, 0.1667, 0.1021], ["N", 0.1667, 0.6667, 0.1147], ["N", 0.3333, 1.0, 0.1147], ["N", 0.1667, 0.1667, 0.1147], ["N", 0.3333, 0.5, 0.1147], ["N", 0.5, 0.8333, 0.1147], ["N", 0.5, 0.3333, 0.1147], ["N", 0.6667, 0.6667, 0.1147], ["N", 0.8333, 1.0, 0.1147], ["N", 0.6667, 0.1667, 0.1147], ["N", 0.8333, 0.5, 0.1147], ["N", 0.0, 0.8333, 0.1147], ["N", 1.0, 0.3333, 0.1147], ["Ga", 0.1667, 0.6667, 0.1532], ["Ga", 0.3333, 1.0, 0.1532], ["Ga", 0.1667, 0.1667, 0.1532], ["Ga", 0.3333, 0.5, 0.1532], ["Ga", 0.5, 0.8333, 0.1532], ["Ga", 0.5, 0.3333, 0.1532], ["Ga", 0.6667, 0.6667, 0.1532], ["Ga", 0.8333, 1.0, 0.1532], ["Ga", 0.6667, 0.1667, 0.1532], ["Ga", 0.8333, 0.5, 0.1532], ["Ga", 0.0, 0.8333, 0.1532], ["Ga", 1.0, 0.3333, 0.1532], ["N", 0.0, 0.5, 0.1658], ["N", 0.1667, 0.8333, 0.1658], ["N", 0.0, 0.0, 0.1658], ["N", 0.1667, 0.3333, 0.1658], ["N", 0.3333, 0.6667, 0.1658], ["N", 0.3333, 0.1667, 0.1658], ["N", 0.5, 0.5, 0.1658], ["N", 0.6667, 0.8333, 0.1658], ["N", 0.5, 0.0, 0.1658], ["N", 0.6667, 0.3333, 0.1658], ["N", 0.8333, 0.6667, 0.1658], ["N", 0.8333, 0.1667, 0.1658], ["Ga", 0.0, 0.5, 0.2042], ["Ga", 0.1667, 0.8333, 0.2042], ["Ga", 0.0, 0.0, 0.2042], ["Ga", 0.1667, 0.3333, 0.2042], ["Ga", 0.3333, 0.6667, 0.2042], ["Ga", 0.3333, 0.1667, 0.2042], ["Ga", 0.5, 0.5, 0.2042], ["Ga", 0.6667, 0.8333, 0.2042], ["Ga", 0.5, 0.0, 0.2042], ["Ga", 0.6667, 0.3333, 0.2042], ["Ga", 0.8333, 0.6667, 0.2042], ["Ga", 0.8333, 0.1667, 0.2042], ["N", 0.1667, 0.6667, 0.2168], ["N", 0.3333, 1.0, 0.2168], ["N", 0.1667, 0.1667, 0.2168], ["N", 0.3333, 0.5, 0.2168], ["N", 0.5, 0.8333, 0.2168], ["N", 0.5, 0.3333, 0.2168], ["N", 0.6667, 0.6667, 0.2168], ["N", 0.8333, 1.0, 0.2168], ["N", 0.6667, 0.1667, 0.2168], ["N", 0.8333, 0.5, 0.2168], ["N", 0.0, 0.8333, 0.2168], ["N", 1.0, 0.3333, 0.2168], ["H", 0.3333, 1.0, 0.2369], ["H", 0.1667, 0.1667, 0.2369], ["H", 0.3333, 0.5, 0.2369], ["H", 0.5, 0.8333, 0.2369], ["H", 0.6667, 0.6667, 0.2369], ["H", 0.6667, 0.1667, 0.2369], ["H", 0.8333, 0.5, 0.2369], ["H", 0.0, 0.8333, 0.2369], ["H", 1.0, 0.3333, 0.2369], ["O", 0.878, 0.9551, 0.9013], ["O", 0.9445, 0.3374, 0.7308], ["Ba", 0.7213, 0.2985, 0.6115], ["O", 0.6189, 0.2461, 0.7725], ["Ti", 0.2744, 0.2171, 0.6934], ["O", 0.7107, 0.4371, 0.684], ["O", 0.8346, 0.5316, 0.9193], ["O", 0.6963, 0.4986, 0.8032], ["O", 0.5146, 0.6985, 0.7395], ["O", 0.4459, 0.6856, 0.8976], ["Ti", 0.3861, 0.7499, 0.7354], ["Ba", 0.2332, 0.8634, 0.6824], ["O", 0.4679, 0.6572, 0.6607], ["O", 0.0794, 0.9164, 0.8607], ["Ba", 0.7411, 0.1152, 0.7528], ["Ti", 0.0469, 0.0134, 0.8886], ["O", 0.6687, 0.2731, 0.8843], ["Ti", 0.3122, 0.5573, 0.6787], ["O", 0.684, 0.7844, 0.5895], ["Ba", 0.0578, 0.1226, 0.8222], ["O", 0.6573, 0.1822, 0.6608], ["O", 0.0891, 0.8855, 0.7518], ["Ba", 0.6322, 0.6094, 0.7036], ["O", 0.7936, 0.8542, 0.8245], ["O", 0.1667, 0.4849, 0.6585], ["O", 0.6201, 0.454, 0.5779], ["Ba", 0.9162, 0.3478, 0.6792], ["O", 0.1642, 0.1407, 0.7233], ["O", 0.1724, 0.0253, 0.9156], ["Ba", 0.5252, 0.5895, 0.856], ["O", 0.9875, 0.6384, 0.6922], ["Ba", 0.1769, 0.3834, 0.7449], ["Ti", 0.2333, 0.887, 0.8562], ["O", 0.8919, 0.5063, 0.6401], ["Ba", 0.9163, 0.9471, 0.6658], ["O", 0.9934, 0.9955, 0.9648], ["O", 0.2876, 0.6664, 0.7043], ["Ti", 0.7068, 0.4453, 0.8935], ["Ba", 0.704, 0.9018, 0.9422], ["O", 0.2481, 0.663, 0.7596], ["Ti", 0.694, 0.5059, 0.9474], ["O", 0.3239, 0.4067, 0.6952], ["Ba", 0.1528, 0.6252, 0.6176], ["O", 0.8204, 0.1244, 0.8357], ["O", 0.8223, 0.663, 0.9643], ["Ba", 0.512, 0.5389, 0.6213], ["O", 0.4408, 0.3664, 0.7704], ["O", 0.4596, 0.9373, 0.7363], ["O", 0.1449, 0.8312, 0.5882], ["Ba", 0.5782, 0.2523, 0.8328], ["O", 0.3917, 0.3365, 0.8304], ["O", 0.425, 0.1924, 0.6988], ["O", 0.3213, 0.8694, 0.887], ["Ti", 0.6977, 0.9474, 0.8273], ["Ba", 0.1344, 0.6666, 0.9294], ["Ba", 0.9861, 0.5993, 0.7395], ["O", 0.1515, 0.7248, 0.8396], ["O", 0.0457, 0.3775, 0.9192], ["Ba", 0.2854, 0.0403, 0.6182], ["O", 0.3233, 0.6498, 0.96], ["O", 0.7483, 0.6752, 0.6548], ["O", 0.335, 0.8736, 0.6409], ["Ti", 0.1497, 0.0083, 0.9509], ["O", 0.5441, 0.8496, 0.851], ["O", 0.8335, 0.1567, 0.5874], ["Ba", 0.8597, 0.1858, 0.8858], ["O", 0.5033, 0.308, 0.6419], ["Ti", 0.0052, 0.9773, 0.7392], ["O", 0.5672, 0.433, 0.915], ["Ba", 0.3484, 0.7613, 0.8054], ["O", 0.7281, 0.5464, 0.7477], ["O", 0.9974, 0.4833, 0.9656], ["O", 0.0869, 0.1711, 0.8735], ["Ti", 0.8858, 0.6259, 0.6627], ["Ba", 0.9019, 0.6902, 0.831], ["Ti", 0.9866, 0.1639, 0.6032], ["O", 0.1471, 0.3172, 0.5898], ["O", 0.5333, 0.9908, 0.963], ["Ba", 0.8905, 0.7296, 0.6033], ["O", 0.0243, 0.7981, 0.6481], ["Ba", 0.5479, 0.8956, 0.6209], ["O", 0.161, 0.858, 0.9633], ["Ti", 0.5725, 0.2752, 0.6713], ["O", 0.3578, 0.0011, 0.8332], ["O", 0.0042, 0.0147, 0.5898], ["Ti", 0.6306, 0.4153, 0.7721], ["Ti", 0.4802, 0.8495, 0.8852], ["O", 0.9361, 0.4951, 0.5857], ["O", 0.6114, 0.9854, 0.9046], ["O", 0.1852, 0.1071, 0.6673], ["Ba", 0.6949, 0.7511, 0.7753], ["O", 0.7217, 0.5367, 0.8631], ["O", 0.3695, 0.6705, 0.591], ["Ti", 0.0019, 0.3319, 0.9524], ["O", 0.8444, 0.1669, 0.9625], ["O", 0.46, 0.6007, 0.8077], ["Ba", 0.3449, 0.4648, 0.9308], ["O", 0.9313, 0.0278, 0.7656], ["Ti", 0.3739, 0.4142, 0.8009], ["Ba", 0.4971, 0.1257, 0.9285], ["O", 0.1918, 0.3447, 0.7949], ["O", 0.3104, 0.1532, 0.964], ["O", 0.6651, 0.3488, 0.9636], ["O", 0.5018, 0.0575, 0.5891], ["O", 0.1525, 0.3246, 0.9654], ["O", 0.8683, 0.8768, 0.716], ["Ba", 0.3614, 0.0903, 0.7506], ["O", 0.5409, 0.5199, 0.9635], ["O", 0.9463, 0.1519, 0.6367], ["O", 0.621, 0.9347, 0.7957]]}, "definitions": "The barrier for holes is the channel's valence edge less the insulator's, and that for electrons is the insulator's conduction edge less the channel's. By our own rule, the glass's valence edge passes over one filled level for every 20 anions, which in oxides usually puts it 0.2 to 0.7 eV under the highest, and with nitrogen can put it further. Its conduction edge passes over up to as many empty levels that are spread over fewer than ten atoms.", "run_times": ["r²SCAN and HSE06 on the channel's crystal (4 atoms): 11 s on 16 vCPUs (Intel Xeon).", "melt, quench and vibrations of the glass with PET-MAD, 6 runs (96 atoms): 1,860 to 1,978 s each on 4 vCPUs (AMD EPYC).", "r²SCAN relaxation of the glass in the DFT code, 6 runs (96 atoms): 281 to 970 s each on 16 vCPUs (AMD EPYC, Intel Xeon).", "levels of the glass in the DFT code, once with HSE06 and twice with dielectric-dependent PBE0, 6 runs (96 atoms): 340 to 769 s each on 16 vCPUs (AMD EPYC, Intel Xeon).", "melt and quench of the insulator on the channel with PET-MAD, 10 runs (278 atoms): 616 to 1,080 s each on 16 vCPUs (AMD EPYC, Intel Xeon).", "r²SCAN relaxation of the stack in the DFT code, 10 runs (368 atoms): 624 to 1,357 s each on 16 vCPUs (Intel Xeon)."]}